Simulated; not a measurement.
{"formula": "Tl3La3US8", "space_group": "R-3m", "property": "electric field gradients and quadrupole couplings", "method": {"name": "r²SCAN+rVV10", "program": "dft", "known_error": "In our tests on 74 crystals, none a known magnet or with a U, 83 quadrupole couplings lay typically 10% from the measured ones, but small ones can be far off, and in four salts with nearly degenerate d orbitals Fe's Mössbauer splittings were mostly 1.6 to 3 times too large."}, "notes": ["The gradients are for atoms at rest. Vzz is the tensor's principal value of largest size. A coupling is the size of eQVzz/h, for the isotope's tabulated quadrupole moment Q (Stone, IAEA, INDC(NDS)-0833, 2021). A site's number counts its element's sites in the structure's order.", "Spin–orbit coupling is left out, which can move the gradients at and beside Tl and U. In our tests it moved some heavy elements' by next to nothing, and Bi's in Bi₂Se₃ by over half.", "We haven't compared a gradient at Tl with measurement, so the known error doesn't cover it.", "The remaining notes are on the crystal's structure and ground state.", "A partly filled 5f shell has several states in r²SCAN, and a calculation can end in one that is up to 0.1 eV per atom above the lowest, with another gap and another ranking of the magnetic orders.", "The ground state's moments on uranium are the spins alone, without the orbital moments that spin–orbit coupling brings. The real moments on uranium, and their order, may be quite different, or they may vanish.", "r²SCAN puts the filled 5f levels of uranium too high and the empty ones too low, so the real gap may be much wider than r²SCAN's.", "With spin–orbit coupling a gap in r²SCAN+rVV10 is usually too narrow, so it needn't be nearer the real one than the gap without.", "r²SCAN+rVV10 can choose the wrong magnetic order, or give one to a crystal that really has none."], "caution": "Some of these results are doubtful; see the notes after them.", "structure": {"cell": {"a": 8.436, "c": 22.074}, "sites": [["Tl", "9d", 0.5, 0, 0.5], ["La", "9e", 0.5, 0, 0], ["U", "3a", 0, 0, 0], ["S", "6c", 0, 0, 0.2641], ["S", "18h", 0.1576, 0.8424, 0.0663]], "relaxed_in": "r²SCAN+rVV10", "starting_structure": "a calculated one from the Alexandria database"}, "values": {"sites": {"Tl": {"Vzz_1e21_V_per_m2": -6.14, "asymmetry": 0.27}, "La": {"Vzz_1e21_V_per_m2": 8.14, "asymmetry": 0.21, "isotope": "139La", "quadrupole_coupling_size_MHz": 40.5, "highest_NQR_line_MHz": 8.65}, "U": {"Vzz_1e21_V_per_m2": null}, "S1": {"Vzz_1e21_V_per_m2": 1.49, "asymmetry": 0.04, "isotope": "33S", "quadrupole_coupling_size_MHz": 2.51, "highest_NQR_line_MHz": 1.25}, "S2": {"Vzz_1e21_V_per_m2": 1.41, "asymmetry": 0.86, "isotope": "33S", "quadrupole_coupling_size_MHz": 2.37, "highest_NQR_line_MHz": 1.32}}}, "ground_state": {"method": "r²SCAN+rVV10", "program": "dft", "energy_above_hull_meV_per_atom": 65, "magnetic_order": "antiferromagnetic"}, "notes_on_the_results": {"notes": ["In 10²¹ V/m², Vzz comes out as +9.69 (asymmetry 0.19) at U. That isn't given as a value, since the f shell may be partly filled, and this calculation can't be relied on for which of its orbitals are filled.", "The gradients are those of the magnetic state, whose order, uneven filling of the orbitals or slight distortion can give a site a gradient or an asymmetry that the structure's symmetry forbids. Where it makes a site's atoms differ, the largest is given. Vzz runs from +7.75 to +8.14 at La, from −6.14 to −5.89 at Tl and from −1.39 to +1.41 at S2. An NQR line leaves out the hyperfine field of that order, which would split it.", "Where the asymmetry is near 1, Vzz's sign and axis say little.", "The remaining notes are on the crystal's structure and ground state.", "A distortion to a lower symmetry strains the crystal by up to 0.2%, which is averaged out in the structure that is given.", "The ground state's band edges weren't searched for again with spin–orbit coupling, so its gap with that may be too wide."]}, "run_times": {"this_property": ["r²SCAN+rVV10 single point with electric field gradients (30 atoms, 60 k-points, spin-polarised): 20 min on 16 vCPUs (Intel Xeon)."]}}